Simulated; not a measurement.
{"formula": "PrICl2", "space_group": "P2_1/m", "property": "band gap", "method": {"name": "HSE06, without phonons or spin–orbit coupling, but for the values that name the coupling", "program": "our DFT code", "known_error": "In our tests on six semiconductors with 4f electrons in the core, HSE06's gap was narrower than the measured one, mostly an edge of absorption, by 0.35 eV on average and by up to 0.6."}, "notes": ["Real 4f levels can lie within the gap, and absorb light below it.", "Coordinates of k are in the reciprocal axes of the conventional cell.", "The remaining notes are on the crystal's structure and ground state.", "Pr is calculated as trivalent, with its 4f electrons held in the core, so their moment and levels are left out. Its PAW file is pslibrary's, regenerated with an added f projector that was set by agreement with VASP.", "The ground state's values with spin–orbit coupling are our DFT code's without it, plus the changes that VASP finds in r²SCAN, since our DFT code can't add it with our PAW files that hold 4f electrons in the core."], "caution": "The crystal's structure or ground state is in some doubt; see the notes after the results.", "structure": {"cell": {"a": 7.228, "b": 4.421, "c": 7.896, "beta": 113.84}, "sites": [["Pr", "2e", 0.1752, 0.25, 0.34], ["I", "2e", 0.7511, 0.25, 0.9347], ["Cl", "2e", 0.0941, 0.25, 0.6754], ["Cl", "2e", 0.6068, 0.25, 0.4172]], "relaxed_in": "r²SCAN+rVV10", "starting_structure": "a calculated one from the Open Quantum Materials Database"}, "values": {"band_gap_eV": 3.94, "gap_type": "direct", "valence_top_at": "Γ", "conduction_bottom_at": "Γ", "least_direct_gap_eV": 3.94, "band_gap_with_spin_orbit_eV": 3.71, "least_direct_gap_with_spin_orbit_eV": 3.71}, "ground_state": {"method": "r²SCAN+rVV10", "program": "our DFT code", "energy_above_hull_meV_per_atom": 0, "band_gap_eV": 3.37, "band_gap_with_spin_orbit_eV": 3.15, "magnetic_order_without_4f_moments": "none"}, "notes_on_the_results": {"notes": ["The valence bands are as high at the zone-boundary point k = (0, 0, 0.5), to within 0.01 eV.", "The gap with spin–orbit coupling is HSE06's, less the 0.23 eV that the coupling takes from the gap in VASP's r²SCAN on this structure. That is only an estimate, and may be too wide, since VASP's band edges weren't searched for. The least direct gap with it is estimated in the same way. The coupling can't be added in our DFT code, since our PAW files with 4f electrons in the core are only scalar-relativistic.", "The remaining notes are on the crystal's structure and ground state.", "The ground state's band edges weren't searched for again with spin–orbit coupling, so its gap with that may be too wide."]}, "run_times": {"this_property": ["Our DFT code, HSE06 single point with band energies (8 atoms, 30 k-points, bands at 5 k-points): 87 s on 16 vCPUs (Intel Xeon)."]}}